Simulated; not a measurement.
{"formula": "Sr(PF6)2", "space_group": "P-4m2", "property": "phonon spectrum", "method": {"name": "harmonic phonons by finite displacements in r²SCAN+rVV10", "program": "Our DFT code for the forces and phonopy 4.13 for the interpolation, with our own scripts for the force constants and sums", "known_error": "In our tests of r²SCAN, 11 of 136 crystals with a measured structure had an imaginary mode, and in 7 crystals whose lowest mode was at 20i to 73i cm⁻¹, VASP's lay within 9 cm⁻¹ of it."}, "notes": ["The LO–TO splitting is from Born charges and ε∞ found by perturbation theory in our DFT code with r²SCAN.", "The optical frequencies at Γ are without the shift of the longitudinal modes.", "The zone's boundary is listed only where a wave doubles the cell.", "A negative frequency is an imaginary one.", "The remaining notes are on the crystal's structure and ground state.", "The gap of a halide in r²SCAN+rVV10 is typically 25 to 35% too narrow, by our tests."], "caution": "Some of these results are doubtful; see the notes after them.", "structure": {"cell": {"a": 5.287, "c": 7.304}, "sites": [["Sr", "1a", 0, 0, 0], ["P", "2g", 0, 0.5, 0.2646], ["F", "2g", 0, 0.5, 0.0315], ["F", "2g", 0, 0.5, 0.4773], ["F", "8l", 0.2143, 0.2824, 0.2514]], "relaxed_in": "r²SCAN+rVV10", "starting_structure": "a calculated one, made by putting other elements into a structure from the Materials Project or the Crystallography Open Database and relaxing it with the learned potential PET-OMat"}, "values": {"has_imaginary_modes": null, "highest_frequency_cm-1": 970, "optical_frequencies_at_gamma_cm-1": [20, 20, 67, 72, 75, 75, 106, 106, 112, 147, 147, 166, 298, 298, 313, 316, 329, 329, 460, 460, 472, 472, 474, 474, 502, 531, 537, 537, 548, 558, 558, 558, 559, 560, 710, 716, 815, 815, 832, 832, 899, 923], "highest_longitudinal_frequency_at_gamma_cm-1": 970, "frequencies_at_zone_boundary_cm-1": {"M": [-16, 41, 43, 60, 60, 75, 83, 93, 103, 103, 116, 131, 151, 160, 160, 297, 297, 315, 315, 332, 332, 458, 465, 467, 467, 471, 481, 504, 504, 538, 544, 550, 550, 559, 571, 589, 589, 710, 710, 819, 836, 846, 873, 904, 904], "R": [25, 26, 29, 33, 53, 75, 86, 91, 94, 95, 98, 125, 148, 161, 162, 295, 299, 314, 316, 329, 333, 461, 461, 470, 471, 473, 478, 510, 510, 535, 540, 549, 556, 557, 567, 570, 574, 710, 712, 803, 818, 844, 856, 935, 945], "X": [28, 29, 45, 47, 56, 75, 86, 88, 91, 93, 95, 117, 148, 164, 165, 295, 299, 315, 315, 328, 333, 461, 461, 470, 471, 473, 476, 510, 510, 535, 546, 552, 553, 556, 567, 571, 572, 711, 712, 803, 818, 872, 896, 909, 910], "Z": [32, 32, 34, 34, 42, 67, 72, 79, 79, 93, 93, 100, 147, 147, 187, 298, 298, 313, 316, 329, 329, 461, 461, 472, 473, 473, 473, 505, 534, 538, 538, 558, 558, 558, 559, 564, 572, 715, 719, 817, 817, 830, 830, 936, 959], "A": [42, 43, 47, 59, 59, 79, 81, 99, 102, 102, 104, 124, 152, 159, 159, 297, 298, 315, 315, 332, 332, 460, 462, 467, 467, 474, 477, 505, 505, 541, 542, 550, 550, 562, 569, 586, 586, 711, 711, 831, 832, 850, 857, 910, 910]}, "dispersion_cm-1": {"(ζ, 0, 0)": {"ζ = 0": [0, 0, 0, 20, 23, 67, 72, 75, 76, 106, 106, 112, 147, 166, 176, 298, 298, 313, 316, 329, 329, 460, 461, 472, 472, 474, 474, 502, 531, 537, 542, 548, 558, 558, 559, 560, 569, 710, 716, 815, 828, 832, 899, 914, 923], "ζ = 1/4*": [14, 27, 28, 37, 43, 72, 78, 83, 85, 100, 101, 110, 147, 164, 173, 297, 299, 314, 316, 328, 331, 461, 461, 470, 472, 473, 475, 504, 523, 536, 544, 550, 557, 557, 562, 565, 571, 710, 715, 809, 825, 848, 902, 908, 919], "ζ = 1/2": [28, 29, 45, 47, 56, 75, 86, 88, 91, 93, 95, 117, 148, 164, 165, 295, 299, 315, 315, 328, 333, 461, 461, 470, 471, 473, 476, 510, 510, 535, 546, 552, 553, 556, 567, 571, 572, 711, 712, 803, 818, 872, 896, 909, 910]}, "(ζ, ζ, 0)": {"ζ = 0": [0, 0, 0, 20, 23, 67, 72, 75, 76, 106, 106, 112, 147, 166, 176, 298, 298, 313, 316, 329, 329, 460, 461, 472, 472, 474, 474, 502, 531, 537, 542, 548, 558, 558, 559, 560, 569, 710, 716, 815, 828, 832, 899, 914, 923], "ζ = 1/4*": [20, 27, 37, 46, 55, 79, 83, 89, 92, 92, 106, 112, 150, 160, 170, 297, 298, 314, 316, 330, 331, 459, 463, 469, 470, 472, 477, 504, 516, 539, 543, 550, 555, 559, 568, 571, 575, 709, 713, 819, 839, 840, 889, 902, 914], "ζ = 1/2": [-16, 41, 43, 60, 60, 75, 83, 93, 103, 103, 116, 131, 151, 160, 160, 297, 297, 315, 315, 332, 332, 458, 465, 467, 467, 471, 481, 504, 504, 538, 544, 550, 550, 559, 571, 589, 589, 710, 710, 819, 836, 846, 873, 904, 904]}, "(0, 0, ζ)": {"ζ = 0": [0, 0, 0, 20, 20, 67, 72, 75, 75, 106, 106, 112, 147, 147, 185, 298, 298, 313, 316, 329, 329, 460, 460, 472, 473, 474, 474, 502, 537, 537, 539, 558, 558, 558, 559, 560, 575, 716, 717, 815, 815, 832, 832, 923, 970], "ζ = 1/4*": [19, 19, 28, 30, 30, 67, 72, 75, 75, 101, 101, 107, 147, 147, 186, 298, 298, 313, 316, 329, 329, 461, 461, 472, 473, 473, 473, 504, 537, 537, 537, 558, 558, 558, 559, 562, 574, 715, 718, 816, 816, 831, 831, 929, 966], "ζ = 1/2": [32, 32, 34, 34, 42, 67, 72, 79, 79, 93, 93, 100, 147, 147, 187, 298, 298, 313, 316, 329, 329, 461, 461, 472, 473, 473, 473, 505, 534, 538, 538, 558, 558, 558, 559, 564, 572, 715, 719, 817, 817, 830, 830, 936, 959]}}, "density_of_states": {"bin_width_cm-1": 50, "percent_of_modes": [9, 14, 5, 5, 0, 4, 9, 0, 0, 13, 9, 13, 0, 0, 4, 0, 7, 2, 4, 0], "percent_imaginary": "<0.1"}, "mean_frequency_cm-1": null, "zero_point_energy_meV_per_atom": null, "vibrational_entropy_J_per_K_mol_atoms": null, "isochoric_heat_capacity_J_per_K_mol_atoms": null}, "ground_state": {"method": "r²SCAN+rVV10", "program": "our DFT code", "energy_above_hull_meV_per_atom": 3, "magnetic_order": "none"}, "notes_on_the_results": {"notes": ["The force constants are from frozen waves at 6 distinct wavevectors, on a superlattice that is at least 10 Å across. One more wave was calculated, where the interpolation was imaginary.", "It isn't settled whether any mode is imaginary. The lowest calculated mode is 16i cm⁻¹ at M. That mode's stiffness is within the calculation's noise of zero. It has 97% of its kinetic energy on F. F moves furthest.", "The sums over the modes don't count as values, since they need every mode to be real, which is in doubt. With every imaginary mode taken as a real one of the same size, the sums over the zone give a mean frequency of 403 cm⁻¹, a zero-point energy of 74.9 meV per atom, and at 298 K an entropy of 22.4 and a heat capacity of 17.7 J/(K·mol of atoms). The lowest gap in the spectrum runs from 131 to 147 cm⁻¹.", "The dispersion's lines are in the reciprocal axes of the conventional cell, and run from Γ up to the wave that doubles the primitive cell. A point with * is interpolated, which is least sure for the lowest branches, and can make a real mode imaginary. At ζ = 0 the longitudinal modes have their shift for that direction. Here the interpolation may well make the lowest modes too soft."]}, "run_times": {"this_property": ["Our DFT code, r²SCAN+rVV10 single point, 16 runs (15 atoms): from 12 s to 21 s (both of those: 64 k-points) on 4 vCPUs (AMD EPYC), summing to 4.7 min.", "Our DFT code, r²SCAN+rVV10 single point, 59 runs: from 7 s (30 atoms, 32 k-points) to 41 s (75 atoms, 12 k-points) on 16 vCPUs (AMD EPYC), summing to 15 min.", "Our DFT code, r²SCAN DFPT permittivity and Born charges with their ground state (15 atoms, 54 k-points, further k-points of its own for the field's response): 12 s on 16 vCPUs (AMD EPYC).", "phonopy, phonon spectrum and thermal properties from given force constants (15 atoms): 6 s on 4 vCPUs (Intel Xeon).", "phonopy, phonon density of states from given force constants (15 atoms): 2 s on 4 vCPUs (Intel Xeon).", "phonopy, phonon dispersion from given force constants (15 atoms): 2 s on 4 vCPUs (Intel Xeon).", "Together these used 4.5 vCPU-hours."]}}